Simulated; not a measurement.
{"film": "fluorosilicate glass (SiOF) with 7% F", "gas": "Cl₂", "method": "Plane-wave PAW DFT in VASP 6.6.1, at Γ, in fixed periodic cells with one neutral molecule or atom of the gas. The learned potential PET-MAD-S 1.6, with D3, proposed the sites and paths, and chose the optimiser's steps. Any structure here was then relaxed on r²SCAN+rVV10's own forces, with a cutoff of 400 eV and VASP's standard PAW datasets for most non-metals. Those settings also gave the vibrations, and leave multiple bonds such as N₂'s about 1% too long. Energies are single points at those structures, with more accurate datasets and a cutoff of 600 eV, in r²SCAN+rVV10, rev-vdW-DF2, PBE0-D3(BJ) and r²SCAN. The last lacks long-range dispersion, and any of them may prefer another site or path than the first's. Spin is assumed to be absent. Energies have no zero-point or thermal term, unless they say so.", "cells": "The film is modelled by 5 periodic cells, with no surface, which were chosen from 12 for a low energy and a wide gap. Each was built from chosen groups, with no dangling bond, by Wooten, Winer and Weaire's bond switching on our own rough springs, at a chosen 2.1 g/cm³, so its chemistry is assumed, and a deposited film has more defects. The learned potential PET-MAD-S 1.6 then relaxed each, with or without a brief anneal, and kept whichever of 50 or more local disturbances lowered it, and r²SCAN+rVV10 relaxed it to zero stress. This case tried 5 of them, with their atoms relaxed again in VASP.", "check_against_measurements": "This case has no verdict of its own. r²SCAN+rVV10's medians, with zero-point energy, were compared with measurements by marks that were set beforehand. For He, Ne, H₂, O₂, Ar and N₂ in plain, melt-quenched amorphous SiO₂ they're 0.07 eV from silica glass's heats of solution on average, and five bind too strongly. That passes the mark of 0.1 eV, but is 64% of their mean size, so it shows little more than that they're small. SiO₂ of ordinary density that was built by bond switching does the same.", "known_errors": "These are in r²SCAN+rVV10, with percentages of the values' mean size. A case's cells scatter by 0.12 eV (33%) on average, as a standard deviation, so a median of five is itself rough. In cells of 22 films, nearly all of light elements, eight k-points, relaxing at the final settings, or single points in a second code (our DFT code) each moved the value by at most 0.006 eV (under 2%) on average, as did eight copies of the cell with one molecule, in the learned potential. A harder search from another seed found a site more than 0.05 eV lower in 1 of 30 cells, by 0.38 eV (57% of that one).", "film_alone": {"atoms_in_a_cell": {"Si": 36, "F": 8, "O": 68}, "density_g_per_cm3": 2.19, "median_gap_at_Γ_eV": {"r²SCAN+rVV10": 6.45, "rev-vdW-DF2": 5.65, "PBE0-D3(BJ)": 8.45, "r²SCAN": 6.57}}, "definitions": "A cell's energy of solution is that of moving one molecule or atom from the vacuum to the lowest site found in that cell, and is negative where it binds. The gas has to stay whole, with no new covalent bond, though it may bind to a metal's ion, and H₂O, NH₃, HF and H₂ to any cation. The potential relaxed it from dozens of starts in each cell, and r²SCAN+rVV10 from the lowest few of those. A real film also has rare sites that cells so small lack, which could hold the first of a gas more tightly. The gas's vibrations are harmonic, with the film held. One whose force constant is negative or under 0.05 eV/Å² is listed as soft, and is raised to that wherever it's used. The film's strain energy is that of its atoms as they stand, with the gas taken away, minus the relaxed film's. Two of the film's atoms count as bonded up to 0.33 Å beyond their covalent radii's sum, but not a metal to a metal, Si or Ge, nor two cations that only share an edge. A bond is listed as broken or made only if their distance also changes by more than 0.5 Å.", "cells_with_a_value": 5, "free_gas_in_r²SCAN+rVV10": {"bonds_Å": [1.98], "wavenumbers_per_cm": [560]}, "median_energy_of_solution_eV": {"r²SCAN+rVV10": -0.5, "rev-vdW-DF2": -0.44, "PBE0-D3(BJ)": -0.43, "r²SCAN": -0.11}, "methods_with_dispersion_agree": {"on_the_sign": true, "spread_eV": 0.07, "as_a_percent_of_r²SCAN+rVV10's": 14}, "r²SCAN+rVV10's_median_with_the_gas's_zero-point_energy_eV": -0.48, "by_cell": {"cell 1": {"energy_above_the_free_gas_eV": {"r²SCAN+rVV10": -0.46, "rev-vdW-DF2": -0.39, "PBE0-D3(BJ)": -0.36, "r²SCAN": -0.02}, "r²SCAN+rVV10": {"zero-point_energy_above_the_free_gas's_eV": 0.03, "gas's_wavenumbers_per_cm": [50, 70, 80, 90, 120, 550], "gas's_bonds_Å": [1.978], "nearest_contacts_Å": "Cl···O 2.82, Cl···F 2.96, Cl···O 2.97, Cl···O 3.18, Cl···F 3.20, Cl···O 3.31", "gas's_Bader_charge": 0.01, "from_its_centre_to_the_untouched_film's_nearest_atom_Å": 2.8, "film's_largest_move_Å": "F 0.24", "film's_strain_energy_eV": 0.06, "film's_bonds_changed": "none", "gas's_atoms_from_its_centre_Å": "Cl 0.15 0.74 0.64; Cl -0.15 -0.74 -0.64", "film's_atoms_within_4_Å_of_that_centre": "F -0.70 2.26 -1.75; O -2.96 -0.29 1.15; O 2.69 0.94 -1.88; O -1.55 -2.44 1.83; O -1.12 -3.32 -1.20; O 3.50 1.04 0.68; F -0.17 0.00 -3.76; O 1.99 -0.45 3.19; Si -2.72 -1.44 2.28; Si 3.73 0.36 -0.78; O 3.57 -1.24 -0.69; O 1.94 2.08 2.60; O 2.69 -2.33 1.51; O -0.14 0.98 3.80"}}, "cell 2": {"energy_above_the_free_gas_eV": {"r²SCAN+rVV10": -0.49, "rev-vdW-DF2": -0.42, "PBE0-D3(BJ)": -0.4, "r²SCAN": -0.05}, "r²SCAN+rVV10": {"zero-point_energy_above_the_free_gas's_eV": 0.03, "gas's_wavenumbers_per_cm": [40, 70, 80, 90, 140, 550], "gas's_bonds_Å": [1.983], "nearest_contacts_Å": "Cl···O 2.97, Cl···F 3.06, Cl···O 3.10, Cl···O 3.11, Cl···O 3.21, Cl···O 3.30", "gas's_Bader_charge": 0.02, "from_its_centre_to_the_untouched_film's_nearest_atom_Å": 3.03, "film's_largest_move_Å": "O 0.25", "film's_strain_energy_eV": 0.06, "film's_bonds_changed": "none", "gas's_atoms_from_its_centre_Å": "Cl -0.42 -0.04 0.89; Cl 0.42 0.04 -0.89", "film's_atoms_within_4_Å_of_that_centre": "O -1.58 -2.44 -1.18; O 2.60 1.47 1.18; O 1.08 3.03 -0.34; O -2.84 -0.24 -1.78; O 2.73 -2.00 0.58; F 0.94 -2.31 2.44; Si -2.18 -1.58 -2.38; O -0.83 3.17 1.49; O -0.97 -1.18 -3.37; Si 2.56 2.80 0.26; Si -0.26 3.81 0.10; Si 2.46 -2.00 2.17; O 0.96 0.49 -3.79; Si -1.74 -3.58 -0.07"}}, "cell 3": {"energy_above_the_free_gas_eV": {"r²SCAN+rVV10": -0.53, "rev-vdW-DF2": -0.47, "PBE0-D3(BJ)": -0.5, "r²SCAN": -0.13}, "r²SCAN+rVV10": {"zero-point_energy_above_the_free_gas's_eV": 0.02, "gas's_wavenumbers_per_cm": [40, 50, 80, 90, 120, 550], "gas's_bonds_Å": [1.983], "nearest_contacts_Å": "Cl···O 3.16, Cl···O 3.17, Cl···F 3.27, Cl···O 3.34, Cl···O 3.38, Cl···O 3.40", "gas's_Bader_charge": 0.01, "from_its_centre_to_the_untouched_film's_nearest_atom_Å": 2.92, "film's_largest_move_Å": "O 0.25", "film's_strain_energy_eV": 0.04, "film's_bonds_changed": "none", "gas's_atoms_from_its_centre_Å": "Cl -0.18 0.25 0.94; Cl 0.18 -0.25 -0.94", "film's_atoms_within_4_Å_of_that_centre": "O 1.85 2.38 -0.34; O -2.35 -1.92 0.18; F -0.12 -3.18 0.49; O -0.60 3.32 -0.44; O 2.77 -1.31 1.54; Si -1.61 -3.08 1.02; O -3.01 2.36 -0.04; Si 0.96 3.70 -0.48; O 3.80 0.88 0.46; Si 3.37 1.95 -0.64; O 2.62 -2.93 -0.53; Si 3.56 0.06 1.82"}}, "cell 4": {"energy_above_the_free_gas_eV": {"r²SCAN+rVV10": -0.5, "rev-vdW-DF2": -0.44, "PBE0-D3(BJ)": -0.43, "r²SCAN": -0.11}, "r²SCAN+rVV10": {"zero-point_energy_above_the_free_gas's_eV": 0.02, "gas's_wavenumbers_per_cm": [50, 60, 60, 80, 130, 540], "gas's_bonds_Å": [1.983], "nearest_contacts_Å": "Cl···O 2.97, Cl···F 3.00, Cl···O 3.12, Cl···F 3.19, Cl···O 3.25, Cl···O 3.37", "gas's_Bader_charge": 0.01, "from_its_centre_to_the_untouched_film's_nearest_atom_Å": 2.72, "film's_largest_move_Å": "F 0.30", "film's_strain_energy_eV": 0.04, "film's_bonds_changed": "none", "gas's_atoms_from_its_centre_Å": "Cl 0.91 -0.32 0.23; Cl -0.91 0.32 -0.23", "film's_atoms_within_4_Å_of_that_centre": "F -0.49 -2.96 -0.12; O 0.81 2.09 2.20; F 1.92 2.29 -1.29; O 0.00 -2.17 -2.57; O -1.51 -1.01 2.90; Si -0.73 -3.28 -1.65; Si -0.55 2.86 2.61; F -0.85 -0.09 -3.86; O 3.53 -1.44 1.07; O 3.24 0.97 2.09"}}, "cell 5": {"energy_above_the_free_gas_eV": {"r²SCAN+rVV10": -0.54, "rev-vdW-DF2": -0.52, "PBE0-D3(BJ)": -0.54, "r²SCAN": -0.21}, "r²SCAN+rVV10": {"zero-point_energy_above_the_free_gas's_eV": 0.02, "gas's_wavenumbers_per_cm": [30, 40, 50, 60, 70, 550], "gas's_bonds_Å": [1.985], "nearest_contacts_Å": "Cl···F 2.82, Cl···O 3.32, Cl···O 3.48, Cl···O 3.49, Cl···O 3.53, Cl···O 3.53", "gas's_Bader_charge": 0.01, "from_its_centre_to_the_untouched_film's_nearest_atom_Å": 3.38, "film's_largest_move_Å": "F 0.09", "film's_strain_energy_eV": 0.01, "film's_bonds_changed": "none", "gas's_atoms_from_its_centre_Å": "Cl -0.90 0.15 -0.39; Cl 0.90 -0.15 0.39", "film's_atoms_within_4_Å_of_that_centre": "O -1.01 1.58 2.84; O 0.45 3.17 1.37; O -2.58 -2.15 1.62; F 3.43 -0.08 1.63; O -0.58 -3.17 -2.08; O -1.55 3.62 -0.45; F 0.09 0.25 -3.98; Si 0.09 2.75 2.88"}}}, "run_times": ["r²SCAN+rVV10 relaxation and vibrations of the free gas, in VASP (2 atoms): 328 s on 16 vCPUs (AMD EPYC).", "single points in r²SCAN+rVV10, then rev-vdW-DF2, then r²SCAN, then PBE0-D3(BJ), in VASP, 16 runs (2 to 114 atoms): 321 to 2,671 s each on 16 vCPUs (AMD EPYC, Intel Xeon).", "r²SCAN+rVV10 relaxation of the film alone, in VASP, 10 runs (112 atoms): 262 to 681 s each on 16 vCPUs (AMD EPYC, Intel Xeon).", "the search for sites and paths with the learned potential PET-MAD-S 1.6, 5 runs (114 atoms): 1,990 to 7,680 s each on 16 vCPUs (AMD EPYC, Intel Xeon).", "r²SCAN+rVV10 relaxation of the gas at a site, in VASP, 17 runs (114 atoms): 178 to 629 s each on 16 vCPUs (AMD EPYC, Intel Xeon).", "r²SCAN+rVV10 search for the saddle at a top, in VASP, 27 runs (114 atoms): 308 to 1,381 s each on 16 vCPUs (AMD EPYC, Intel Xeon).", "r²SCAN+rVV10 relaxations from both sides of the highest top, in VASP, 5 runs (114 atoms): 1,189 to 2,452 s each on 16 vCPUs (AMD EPYC, Intel Xeon).", "single points in r²SCAN+rVV10, in VASP, 10 runs (112 atoms): 282 to 487 s each on 16 vCPUs (AMD EPYC).", "r²SCAN+rVV10 vibrations of the gas in the held film, in VASP, 10 runs (114 atoms): 612 to 1,040 s each on 16 vCPUs (AMD EPYC, Intel Xeon)."]}